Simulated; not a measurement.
{"what": "Decomposition of Pt(CH3)3Cp in the gas", "formula": "PtC8H14", "abbreviations": {"Cp": "cyclopentadienyl, C5H5"}, "about": "The first step by which one uncharged molecule falls into two, in the gas, which competes with atomic layer deposition. Routes of several steps, chains of radicals, reactions between molecules and those on surfaces weren't searched, and any of them can be far faster. The molecule is a precursor, a co-reactant or a possible by-product of a cycle that deposits a conductor, and may never have been made. Formulas show which atoms are joined, and no multiple bonds.", "method": {"program": "The DFT code, in Gaussian basis sets, with all electrons and scalar relativity (X2C), but for the values that are marked as in plane waves.", "search": "The learned potential OrbMol-v2 searched each species' shapes, conformers and spins. It also ranked the breaking of every bond outside a ring, and the usual eliminations, in which an atom or group moves through a ring of up to six to another that then leaves. It sought the saddles of up to six with low products. DFT followed the loss of each ligand from a metal, and what the potential found likeliest of the rest. Retro-ene steps, those that break two bonds of a ring, and most within one alkyl group weren't searched.", "structures": "The lowest few forms of each low spin, and the saddles, were relaxed in PBE0-D3(BJ), which also gave the harmonic vibrations. That used x2c-TZVPPall on C and H, and the energies' basis on other atoms.", "energies": "Single points on those structures, each with a search for lower electronic states, in x2c-TZVPPall (quadruple zeta from K on) with added diffuse functions, and with no counterpoise correction. Open shells are unrestricted, and so is a singlet where that lowers it. Each species has the spin that is lowest in ωB97M-V, which is the main method, and a saddle has the molecule's. ωB97M(2) is a double hybrid, which can fail badly for a partly filled d shell.", "CCSD(T)": "On restricted Hartree–Fock orbitals, in x2c-TZVPPall, plus MP2's change on going to x2c-QZVPPall with added diffuse functions. Hf to Hg instead have cc-pwCVTZ-PP and cc-pwCVQZ-PP, with core potentials. The valence is correlated, with any shells just under it. It isn't extrapolated to a complete basis.", "plane_waves": "Four functionals that are used on metals' surfaces are shown for comparison, and enter no rate. They are PAW single points on the same structures and spins, with 10 Å or more between periodic images, and cutoffs centred on 510 or 570 eV. RPBE has no dispersion, and optB88-vdW is close kin to rev-vdW-DF2, so their agreement shows little.", "thermal_terms": "An ideal gas of rigid rotors with unscaled harmonic vibrations, in one conformer. The entropy of modes under about 100 cm⁻¹ is damped by Grimme's formula. All the methods share these terms, and the spin–orbit shift.", "charges_and_bond_orders": "Intrinsic charges come from the DFT code's own form of intrinsic atomic orbitals, and bond orders are Wiberg–Mayer indices in similar orbitals.", "rates": "A channel with a saddle has transition-state theory's rate, with no tunnelling. One without is a rough ceiling, as no path was calculated: the equilibrium constant, times the rate at which its products would rejoin at every collision of hard spheres 5 Å across. That ceiling and kT/h cap every channel. A barrier to rejoining, a change of spin or the need to line up can make the real rate lower by powers of ten. Each is then slowed to 100 Pa of N2 by Lindemann and Hinshelwood's formula, with strong collisions and harmonic states. They're forward rates alone, and an error of 10 kJ/mol changes one 8-fold at 300 °C. The shared entropies' error can be tenfold too, and isn't in the spread."}, "check_against_measurements": "On 30 measured transition metals' bond enthalpies (nearly all to F, Cl or methyl, and none of them to Zr or Hf), ωB97M-V is off by a mean of 18 kJ/mol (4.8%), and passes the marks that were set beforehand. A check on 9 measured activation energies (of β-hydride elimination from alkyls of B, Al and Ga, and of the decay of SiH4, Si2H6 and GeH4) missed its marks, as only 5 gave a saddle in PBE0. With ωB97M-V added for such saddles, 9 of the same cases give one, and ωB97M-V is off by a mean of 10 kJ/mol (6.3%), and most on Si2H6, whose saddle lies under its products. Its changes between like molecules are 83% off, and too few are clear for a verdict. Those had too few cases like this molecule's fastest channel to check it. Against 5 measured rates of silanes' and aluminium alkyls' eliminations at high pressure, the rates were off by a mean factor of 18.1 in ωB97M-V, 19.8 in PBE0-D3(BJ) and 86.0 in r²SCAN-D4. As free-energy barriers, in ωB97M-V, 8 differences between them of over 0.2 eV (0.68 on average) were 29% off, and 100% had the right sign. So ωB97M-V missed our pass mark (tenfold, with differences under 50% off and 85% right in sign). No transition metal's rate was checked, nor the slowing at low pressure.", "searched": {"starts_of_the_molecule": 42, "channels_ranked_by_the_learned_potential": 10, "saddles_sought": 5, "saddles_that_it_found": 4}, "doubts": ["The total lacks Pt(CH3)3Cp → Pt(cyclo[CCHCHCHCH])(CH3)2 + CH4, which has no rate but may be faster.", "Some of these results are doubtful; see the notes after them."], "channels": [{"reaction": "Pt(CH3)3Cp → Pt(CH3)2Cp + CH3", "how": "a ligand leaves the metal", "products_less_the_molecule": {"enthalpy_at_298_K_kJ_per_mol": {"ωB97M-V": 215.8, "PBE0-D3(BJ)": 212.0, "r²SCAN-D4": 201.8, "ωB97M(2)": 230.4, "CCSD(T)": 225.7}, "agreement": "They agree on its sign, and span 29 kJ/mol, or 13% of ωB97M-V's.", "the_same_in_plane_waves": {"rev-vdW-DF2": 218.9, "r²SCAN+rVV10": 203.6, "optB88-vdW": 213.5, "RPBE": 175.2}, "spin–orbit_shift_within_those_kJ_per_mol (self-consistent two-component PBE0's)": -2.0, "PBE0-D3(BJ)_entropy_at_298_K_and_1_bar_J_per_mol_K": 169}, "ceiling_on_the_forward_rate_at_300_°C": {"log10_per_s_in_100_Pa_of_N2": {"ωB97M-V": -0.8, "PBE0-D3(BJ)": -0.5, "r²SCAN-D4": 0.5, "ωB97M(2)": -2.1, "CCSD(T)": -1.7}, "in_ωB97M-V": {"at_high_pressure": {"log10_per_s": -0.8, "Arrhenius_energy_kJ_per_mol": 214, "log10_of_the_prefactor_per_s": 18.7}, "log10_of_the_share_of_10_Pa_of_this_reactant_that_this_step_alone_would_split_at_equilibrium": -3.4}}}, {"reaction": "Pt(CH3)3Cp → Pt(CH3)Cp + C2H6", "how": "C and C join and leave the same Pt", "products_less_the_molecule": {"enthalpy_at_298_K_kJ_per_mol": {"ωB97M-V": 93.9, "PBE0-D3(BJ)": 91.5, "r²SCAN-D4": 101.0, "ωB97M(2)": 108.3, "CCSD(T)": 96.8}, "agreement": "They agree on its sign, and span 17 kJ/mol, or 18% of ωB97M-V's.", "the_same_in_plane_waves": {"rev-vdW-DF2": 85.7, "r²SCAN+rVV10": 103.5, "optB88-vdW": 82.2, "RPBE": 34.0}, "spin–orbit_shift_within_those_kJ_per_mol (self-consistent two-component PBE0's)": -1.6, "PBE0-D3(BJ)_entropy_at_298_K_and_1_bar_J_per_mol_K": 153}, "saddle": {"notes": "It's the lowest of 24 tries with the learned potential, refined in PBE0-D3(BJ). Only the potential's own saddle, which lies close by, was followed downhill to both sides.", "over_the_molecule": {"enthalpy_at_298_K_kJ_per_mol": {"ωB97M-V": 188.7, "PBE0-D3(BJ)": 187.5, "r²SCAN-D4": 194.7, "ωB97M(2)": 196.7, "CCSD(T)": 195.8}, "agreement": "They agree on its sign, and span 9 kJ/mol, or 5% of ωB97M-V's.", "the_same_in_plane_waves": {"rev-vdW-DF2": 182.0, "r²SCAN+rVV10": 194.9, "optB88-vdW": 182.4, "RPBE": 175.9}, "spin–orbit_shift_within_those_kJ_per_mol (self-consistent two-component PBE0's)": 1.2, "PBE0-D3(BJ)_entropy_at_298_K_and_1_bar_J_per_mol_K": -11}, "in_PBE0-D3(BJ)": {"imaginary_wavenumber_cm⁻¹": 560, "breaking": [{"bond": "Pt–C", "length_Å": 2.193, "PBE0_order": 0.32}, {"bond": "Pt–C", "length_Å": 2.237, "PBE0_order": 0.32}], "forming": [{"bond": "C–C", "length_Å": 1.861, "PBE0_order": 0.71}], "atoms_Å": "Pt 0.000 0.000 0.000; C 0.929 1.676 -0.708; H 1.395 2.229 0.109; H 0.197 2.328 -1.193; H 1.703 1.421 -1.437; C 1.218 -1.321 -1.333; H 0.932 -2.362 -1.237; H 1.762 -1.160 -2.261; H 1.921 -1.063 -0.532; C -0.276 -0.528 -2.111; H -0.523 -1.467 -2.598; H -1.245 -0.115 -1.769; H 0.162 0.170 -2.815; C -2.450 -0.585 1.273; H -3.388 -0.955 0.885; C -2.120 0.723 1.487; H -2.744 1.586 1.314; C -0.716 0.776 1.885; H -0.227 1.648 2.293; C -0.281 -0.580 2.086; H 0.632 -0.902 2.562; C -1.285 -1.402 1.537; H -1.256 -2.481 1.502"}}, "forward_rate_at_300_°C": {"log10_per_s_in_100_Pa_of_N2": {"ωB97M-V": -4.6, "PBE0-D3(BJ)": -4.5, "r²SCAN-D4": -5.2, "ωB97M(2)": -5.4, "CCSD(T)": -5.3}, "in_ωB97M-V": {"at_high_pressure": {"log10_per_s": -4.6, "Arrhenius_energy_kJ_per_mol": 194, "log10_of_the_prefactor_per_s": 13.0}, "log10_of_the_share_of_10_Pa_of_this_reactant_that_this_step_alone_would_split_at_equilibrium": 0.0}}}, {"reaction": "Pt(CH3)3Cp → Pt(CH3)2 + cyclo[CH(CH3)CHCHCHCH]", "how": "C and C join and leave the same Pt", "products_less_the_molecule": {"enthalpy_at_298_K_kJ_per_mol": {"ωB97M-V": 144.0, "PBE0-D3(BJ)": 141.3, "r²SCAN-D4": 149.6, "ωB97M(2)": 171.7, "CCSD(T)": 145.3}, "agreement": "They agree on its sign, and span 30 kJ/mol, or 21% of ωB97M-V's.", "the_same_in_plane_waves": {"rev-vdW-DF2": 128.2, "r²SCAN+rVV10": 153.7, "optB88-vdW": 119.7, "RPBE": 64.2}, "spin–orbit_shift_within_those_kJ_per_mol (self-consistent two-component PBE0's)": 1.9, "PBE0-D3(BJ)_entropy_at_298_K_and_1_bar_J_per_mol_K": 173}, "saddle": {"notes": "It's the lowest of 16 tries with the learned potential, refined in PBE0-D3(BJ). Only the potential's own saddle, which lies close by, was followed downhill to both sides.", "over_the_molecule": {"enthalpy_at_298_K_kJ_per_mol": {"ωB97M-V": 196.6, "PBE0-D3(BJ)": 192.0, "r²SCAN-D4": 191.8, "ωB97M(2)": 193.2, "CCSD(T)": 190.2}, "agreement": "They agree on its sign, and span 6 kJ/mol, or 3% of ωB97M-V's.", "the_same_in_plane_waves": {"rev-vdW-DF2": 176.4, "r²SCAN+rVV10": 191.0, "optB88-vdW": 178.0, "RPBE": 175.6}, "spin–orbit_shift_within_those_kJ_per_mol (self-consistent two-component PBE0's)": -0.5, "PBE0-D3(BJ)_entropy_at_298_K_and_1_bar_J_per_mol_K": -14}, "in_PBE0-D3(BJ)": {"imaginary_wavenumber_cm⁻¹": 515, "breaking": [{"bond": "Pt–C", "length_Å": 2.432, "PBE0_order": 0.33}, {"bond": "Pt–C", "length_Å": 2.349, "PBE0_order": 0.07}], "forming": [{"bond": "C–C", "length_Å": 2.07, "PBE0_order": 0.57}], "atoms_Å": "Pt 0.000 0.000 0.000; C 1.517 1.228 -0.629; H 2.002 1.698 0.230; H 1.162 2.015 -1.295; H 2.272 0.646 -1.168; C 1.183 -2.124 -0.087; H 0.657 -3.047 -0.303; H 1.480 -1.651 -1.019; H 2.057 -2.282 0.535; C -0.627 0.076 -1.952; H -1.537 -0.517 -2.078; H -0.836 1.098 -2.271; H 0.141 -0.331 -2.617; C -1.364 -1.470 1.081; H -1.995 -2.173 0.560; C -1.722 -0.160 1.428; H -2.673 0.310 1.233; C -0.604 0.439 2.113; H -0.570 1.437 2.521; C 0.424 -0.512 2.176; H 1.389 -0.360 2.634; C -0.017 -1.757 1.559; H 0.281 -2.731 1.925"}}, "forward_rate_at_300_°C": {"log10_per_s_in_100_Pa_of_N2": {"ωB97M-V": -5.5, "PBE0-D3(BJ)": -5.1, "r²SCAN-D4": -5.1, "ωB97M(2)": -5.2, "CCSD(T)": -4.9}, "in_ωB97M-V": {"at_high_pressure": {"log10_per_s": -5.5, "Arrhenius_energy_kJ_per_mol": 202, "log10_of_the_prefactor_per_s": 12.9}, "log10_of_the_share_of_10_Pa_of_this_reactant_that_this_step_alone_would_split_at_equilibrium": -0.2}}}, {"reaction": "Pt(CH3)3Cp → Pt(CH3)3 + Cp", "how": "a ligand leaves the metal", "products_less_the_molecule": {"enthalpy_at_298_K_kJ_per_mol": {"ωB97M-V": 308.2, "PBE0-D3(BJ)": 296.9, "r²SCAN-D4": 281.8, "ωB97M(2)": 344.0, "CCSD(T)": 322.6}, "agreement": "They agree on its sign, and span 62 kJ/mol, or 20% of ωB97M-V's.", "the_same_in_plane_waves": {"rev-vdW-DF2": 284.5, "r²SCAN+rVV10": 287.2, "optB88-vdW": 272.7, "RPBE": 211.5}, "spin–orbit_shift_within_those_kJ_per_mol (self-consistent two-component PBE0's)": -2.9, "PBE0-D3(BJ)_entropy_at_298_K_and_1_bar_J_per_mol_K": 215}, "ceiling_on_the_forward_rate_at_300_°C": {"log10_per_s_in_100_Pa_of_N2": {"ωB97M-V": -7.2, "PBE0-D3(BJ)": -6.1, "r²SCAN-D4": -4.8, "ωB97M(2)": -10.4, "CCSD(T)": -8.5}, "in_ωB97M-V": {"at_high_pressure": {"log10_per_s": -7.2, "Arrhenius_energy_kJ_per_mol": 306, "log10_of_the_prefactor_per_s": 20.7}, "log10_of_the_share_of_10_Pa_of_this_reactant_that_this_step_alone_would_split_at_equilibrium": -6.4}}}, {"reaction": "Pt(CH3)3Cp → Pt(cyclo[CCHCHCHCH])(CH3)2 + CH4", "how": "an elimination", "products_less_the_molecule": {"enthalpy_at_298_K_kJ_per_mol": {"ωB97M-V": 192.9, "PBE0-D3(BJ)": 168.2, "r²SCAN-D4": 144.3, "ωB97M(2)": 193.7, "CCSD(T)": 172.8}, "agreement": "They agree on its sign, and span 49 kJ/mol, or 26% of ωB97M-V's.", "the_same_in_plane_waves": {"rev-vdW-DF2": 129.8, "r²SCAN+rVV10": 150.0, "optB88-vdW": 122.2, "RPBE": 70.9}, "spin–orbit_shift_within_those_kJ_per_mol (self-consistent two-component PBE0's)": -0.2, "PBE0-D3(BJ)_entropy_at_298_K_and_1_bar_J_per_mol_K": 149}, "saddle": "In 48 tries the learned potential found no saddle that joins these, which doesn't show that there is none. It has no rate."}], "these_channels_together": {"conditions": "10 Pa of the vapour in 100 Pa of N2. In ωB97M-V at 300 °C the fastest is Pt(CH3)3Cp → Pt(CH3)2Cp + CH3, which has only a ceiling. It's for single molecules, with no oligomer counted.", "fastest_of_them_at_300_°C": "the same in every method", "log10_of_the_ceiling_on_the_forward_rate_per_s": {"100 °C": {"ωB97M-V": -11.3, "PBE0-D3(BJ)": -10.8, "r²SCAN-D4": -9.3, "ωB97M(2)": -13.3, "CCSD(T)": -12.7}, "200 °C": {"ωB97M-V": -4.9, "PBE0-D3(BJ)": -4.5, "r²SCAN-D4": -3.4, "ωB97M(2)": -6.6, "CCSD(T)": -6.0}, "300 °C": {"ωB97M-V": -0.8, "PBE0-D3(BJ)": -0.5, "r²SCAN-D4": 0.5, "ωB97M(2)": -2.1, "CCSD(T)": -1.7}, "400 °C": {"ωB97M-V": 2.1, "PBE0-D3(BJ)": 2.4, "r²SCAN-D4": 3.2, "ωB97M(2)": 1.0, "CCSD(T)": 1.3}}, "spread_across_methods_in_powers_of_ten": {"100 °C": 4.0, "200 °C": 3.2, "300 °C": 2.6, "400 °C": 2.2}, "°C_at_which_the_ceiling_on_the_forward_rate_reaches_0.01_per_s": {"ωB97M-V": 265, "PBE0-D3(BJ)": 255, "r²SCAN-D4": 230, "ωB97M(2)": 305, "CCSD(T)": 290}, "°C_at_which_Pt(CH3)3Cp → Pt(CH3)2Cp + CH3_alone_would_split_1%_of_10_Pa_of_its_reactant_at_equilibrium": {"ωB97M-V": 395, "PBE0-D3(BJ)": 380, "r²SCAN-D4": 350, "ωB97M(2)": 440, "CCSD(T)": 425}}, "species": [{"species": "Pt(CH3)3Cp", "spin_in_ωB97M-V": "singlet", "spins_relaxed_in_DFT": ["singlet"], "in_PBE0-D3(BJ)": {"ligands": [{"ligand": "CH3", "count": 3, "distances_Å": {"Pt–C": [2.048]}, "summed_bond_order": 0.72, "intrinsic_charge_e": -0.2}, {"ligand": "Cp", "count": 1, "distances_Å": {"Pt–C": [2.315, 2.319, 2.319, 2.319, 2.32]}, "summed_bond_order": 0.82, "intrinsic_charge_e": -0.43}], "centre's_charge_e": {"intrinsic": 1.02, "Bader": 0.53}, "dipole_moment_D": 1.58, "highest_filled_level_eV": -6.34, "orbital_gap_eV": 6.05, "zero_point_energy_kJ_per_mol": 511.5, "entropy_at_298_K_J_per_mol_K": 453, "atoms_Å": "Pt 0.000 0.000 0.000; C 1.128 1.586 -0.637; H 1.929 1.765 0.084; H 0.494 2.472 -0.699; H 1.572 1.403 -1.614; C 1.562 -1.150 -0.666; H 1.227 -2.185 -0.763; H 1.931 -0.810 -1.632; H 2.377 -1.102 0.058; C -0.664 -0.098 -1.936; H -1.070 -1.093 -2.123; H -1.449 0.646 -2.081; H 0.136 0.093 -2.651; C -1.968 -0.636 1.048; H -2.788 -1.046 0.479; C -1.751 0.747 1.317; H -2.395 1.562 1.028; C -0.559 0.845 2.086; H -0.115 1.762 2.442; C -0.033 -0.452 2.274; H 0.860 -0.704 2.823; C -0.915 -1.376 1.628; H -0.800 -2.447 1.597"}}, {"species": "Pt(CH3)2Cp", "spin_in_ωB97M-V": "doublet", "spins_relaxed_in_DFT": ["doublet"], "in_PBE0-D3(BJ)": {"ligands": [{"ligand": "CH3", "count": 2, "distances_Å": {"Pt–C": [2.04]}, "summed_bond_order": 0.76, "intrinsic_charge_e": -0.27}, {"ligand": "Cp", "count": 1, "distances_Å": {"Pt–C": [2.291, 2.292, 2.308, 2.309, 2.322]}, "summed_bond_order": 1.14, "intrinsic_charge_e": -0.29}], "centre's_charge_e": {"intrinsic": 0.83, "Bader": 0.43}, "atoms_Å": "Pt 0.000 0.000 0.000; C 0.730 1.516 -1.153; H 1.815 1.596 -1.062; H 0.276 2.466 -0.867; H 0.499 1.319 -2.203; C 1.446 -1.142 -0.874; H 1.386 -2.173 -0.520; H 1.335 -1.132 -1.960; H 2.436 -0.744 -0.638; C -1.951 0.776 0.958; H -2.434 1.676 0.612; C -0.961 0.694 1.962; H -0.546 1.520 2.517; C -0.590 -0.681 2.107; H 0.150 -1.065 2.790; C -1.356 -1.438 1.193; H -1.308 -2.507 1.055; C -2.205 -0.542 0.487; H -2.898 -0.811 -0.294"}}, {"species": "CH3", "spin_in_ωB97M-V": "doublet", "in_PBE0-D3(BJ)": {"bond_lengths_Å": {"C–H": [1.08]}, "atoms_Å": "C 0.000 0.000 0.000; H 0.208 0.568 0.894; H -0.318 -1.029 0.076; H 0.110 0.460 -0.970"}}, {"species": "Pt(CH3)3", "spin_in_ωB97M-V": "doublet", "spins_relaxed_in_DFT": ["doublet"], "in_PBE0-D3(BJ)": {"ligands": [{"ligand": "CH3", "count": 1, "distances_Å": {"Pt–C": [1.981]}, "summed_bond_order": 0.96, "intrinsic_charge_e": -0.07}, {"ligand": "CH3", "count": 2, "distances_Å": {"Pt–C": [2.05]}, "summed_bond_order": 0.76, "intrinsic_charge_e": -0.28}], "centre's_charge_e": {"intrinsic": 0.63, "Bader": 0.33}, "atoms_Å": "Pt 0.000 0.000 0.000; C 1.565 1.160 0.359; H 1.872 1.632 -0.576; H 1.279 1.922 1.087; H 2.374 0.544 0.755; C 0.761 -0.957 -1.645; H 0.101 -1.793 -1.895; H 1.775 -1.322 -1.482; H 0.751 -0.230 -2.466; C -0.572 -0.266 1.950; H 0.264 -0.523 2.599; H -1.023 0.679 2.275; H -1.327 -1.058 1.984"}}, {"species": "Cp", "spin_in_ωB97M-V": "doublet", "in_PBE0-D3(BJ)": {"bond_lengths_Å": {"C–H": [1.08], "C–C": [1.36, 1.37, 1.42, 1.44, 1.47]}, "atoms_Å": "C 0.000 0.000 0.000; H 0.212 0.166 -1.048; C 0.111 0.969 1.029; H 0.420 1.994 0.902; C -0.247 0.355 2.200; H -0.275 0.806 3.182; C -0.596 -1.044 1.906; H -0.916 -1.769 2.640; C -0.442 -1.245 0.572; H -0.614 -2.160 0.027"}}, {"species": "Pt(CH3)Cp", "spin_in_ωB97M-V": "singlet", "spins_relaxed_in_DFT": ["singlet", "triplet"], "other_low_spins'_electronic_energies_over_it_kJ_per_mol": {"triplet": {"ωB97M-V": 9.3, "PBE0-D3(BJ)": 13.4, "r²SCAN-D4": 12.1, "ωB97M(2)": 19.0}}, "in_PBE0-D3(BJ)": {"ligands": [{"ligand": "CH3", "count": 1, "distances_Å": {"Pt–C": [1.993]}, "summed_bond_order": 0.79, "intrinsic_charge_e": -0.29}, {"ligand": "Cp", "count": 1, "distances_Å": {"Pt–C": [2.066, 2.13]}, "summed_bond_order": 0.99, "intrinsic_charge_e": -0.2}], "centre's_charge_e": {"intrinsic": 0.49, "Bader": 0.23}, "atoms_Å": "Pt 0.000 0.000 0.000; C 1.609 -0.679 -0.961; H 1.892 -1.707 -0.726; H 2.482 -0.030 -0.890; H 1.252 -0.647 -2.010; C -1.929 0.509 1.403; H -2.730 1.152 1.071; C -0.662 0.940 1.793; H -0.310 1.955 1.884; C 0.098 -0.284 2.044; H 1.087 -0.310 2.479; C -0.872 -1.383 2.145; H -0.628 -2.400 2.407; C -2.074 -0.903 1.741; H -2.982 -1.474 1.610"}}, {"species": "C2H6", "spin_in_ωB97M-V": "singlet", "in_PBE0-D3(BJ)": {"bond_lengths_Å": {"C–H": [1.09], "C–C": [1.52]}, "atoms_Å": "C 0.000 0.000 0.000; H -0.835 0.075 -0.699; H 0.750 -0.650 -0.455; H 0.440 0.995 0.092; C -0.451 -0.534 1.348; H -0.893 -1.528 1.256; H -1.201 0.117 1.803; H 0.384 -0.609 2.047"}}, {"species": "Pt(CH3)2", "spin_in_ωB97M-V": "singlet", "spins_relaxed_in_DFT": ["singlet", "triplet"], "in_PBE0-D3(BJ)": {"ligands": [{"ligand": "CH3", "count": 2, "distances_Å": {"Pt–C": [1.957]}, "summed_bond_order": 0.99, "intrinsic_charge_e": -0.13}], "centre's_charge_e": {"intrinsic": 0.26, "Bader": 0.08}, "atoms_Å": "Pt 0.000 0.000 0.000; C 0.189 1.673 0.998; H -0.823 1.874 1.385; H 0.498 2.493 0.347; H 0.881 1.562 1.834; C 1.776 -0.416 -0.712; H 1.633 -1.358 -1.264; H 2.120 0.359 -1.399; H 2.500 -0.571 0.090"}}, {"species": "cyclo[CH(CH3)CHCHCHCH]", "spin_in_ωB97M-V": "singlet", "in_PBE0-D3(BJ)": {"bond_lengths_Å": {"C–H": [1.08, 1.09, 1.1], "C–C": [1.34, 1.46, 1.5, 1.53]}, "atoms_Å": "C 0.000 0.000 0.000; H -0.532 -0.836 -0.457; H 0.413 -0.341 0.951; H 0.829 0.277 -0.654; C -0.933 1.191 0.207; H -1.754 0.876 0.869; C -1.523 1.737 -1.056; H -2.079 1.138 -1.764; C -1.249 3.047 -1.151; H -1.550 3.707 -1.953; C -0.467 3.456 0.014; H -0.109 4.462 0.192; C -0.272 2.393 0.807; H 0.274 2.372 1.740"}}, {"species": "Pt(cyclo[CCHCHCHCH])(CH3)2", "spin_in_ωB97M-V": "singlet", "spins_relaxed_in_DFT": ["singlet", "triplet"], "in_PBE0-D3(BJ)": {"ligands": [{"ligand": "CH3", "count": 2, "distances_Å": {"Pt–C": [2.03]}, "summed_bond_order": 0.69, "intrinsic_charge_e": -0.25}, {"ligand": "cyclo[CCHCHCHCH]", "count": 1, "distances_Å": {"Pt–C": [1.805]}, "summed_bond_order": 1.27, "intrinsic_charge_e": -0.23}], "centre's_charge_e": {"intrinsic": 0.73, "Bader": 0.35}, "atoms_Å": "Pt 0.000 0.000 0.000; C 1.247 1.554 0.387; H 1.153 2.356 -0.344; H 1.142 1.929 1.404; H 2.233 1.079 0.277; C 0.214 -1.961 -0.480; H 1.308 -2.064 -0.501; H -0.187 -2.194 -1.466; H -0.194 -2.624 0.282; C -1.736 0.484 0.110; C -2.567 0.435 1.310; H -2.240 0.100 2.281; C -3.789 0.885 0.952; H -4.648 0.980 1.602; C -3.782 1.232 -0.471; H -4.636 1.617 -1.012; C -2.556 0.995 -0.986; H -2.220 1.145 -1.999"}}, {"species": "CH4", "spin_in_ωB97M-V": "singlet", "in_PBE0-D3(BJ)": {"bond_lengths_Å": {"C–H": [1.09]}, "atoms_Å": "C 0.000 0.000 0.000; H 0.445 -0.873 -0.475; H -1.022 0.125 -0.354; H -0.004 -0.137 1.080; H 0.582 0.885 -0.251"}}], "relaxed_again_in_plane_waves": {"method": "From the same search, relaxed in rev-vdW-DF2 with the spin held, and with vibrations by finite differences. Its entropy is harmonic, at 1 bar, with softer modes raised to 50 cm⁻¹.", "species": [{"species": "Pt(CH3)3Cp", "in_rev-vdW-DF2": {"spin": "singlet", "entropy_at_298_K_J_per_mol_K": 466, "wavenumbers_cm⁻¹_(imaginary_as_negative)": "-39 -11 88 91 141 141 212 231 241 248 264 292 537 539 548 570 571 758 766 782 809 810 820 832 833 854 855 856 875 877 987 998 1042 1043 1105 1209 1209 1244 1251 1336 1338 1408 1410 1410 1411 1417 1425 1431 1431 2935 2936 2938 3018 3020 3022 3030 3030 3037 3136 3136 3149 3154 3163"}}]}, "notes_on_the_results": {"doubts": ["The energy of Pt(CH3)3Cp → Pt(CH3)3 + Cp by ωB97M(2) lies 36 kJ/mol outside the other functionals' 306 to 332 (all electronic). Either side may be wrong.", "In ωB97M-V the triplet of Pt(CH3)Cp is only 9 kJ/mol higher, which is too little to be sure of its spin."]}, "run_times": ["search over shapes, conformers and spins, with the learned potential OrbMol-v2, 11 runs (4 to 23 atoms): 13 to 201 s each on 4 vCPUs (AMD EPYC, Intel Xeon).", "rev-vdW-DF2 relaxations and vibrations in plane waves, in the DFT code (23 atoms): 1,613 s on 8 vCPUs (AMD EPYC).", "single points in four functionals in plane waves, in the DFT code, 13 runs (4 to 23 atoms): 52 to 283 s each on 8 vCPUs (AMD EPYC).", "PBE0-D3(BJ) relaxations and vibrations, in the DFT code, 5 runs (13 to 23 atoms): 191 to 783 s each on 8 vCPUs (AMD EPYC).", "single points in four functionals, with PBE0's charges and bond orders, in the DFT code, 8 runs (13 to 23 atoms): 135 to 502 s each on 8 vCPUs (AMD EPYC).", "survey of the ways to fall apart, with the learned potential OrbMol-v2 (23 atoms): 162 s on 4 vCPUs (AMD EPYC).", "PBE0 single points without and with spin–orbit coupling, in the DFT code, 6 runs (15 to 23 atoms): 19 to 66 s each on 8 vCPUs (AMD EPYC).", "CCSD(T) in a triple-zeta basis, and MP2 in a quadruple-zeta one, in the DFT code (23 atoms): 29 s on one H200.", "CCSD(T) in a triple-zeta basis, and MP2 in a quadruple-zeta one, in the DFT code, 3 runs (19 to 23 atoms): 29 to 71 s each on one H100.", "PBE0-D3(BJ) relaxations and vibrations, in the DFT code, 6 runs (4 to 14 atoms): 8 to 247 s each on 4 vCPUs (AMD EPYC).", "single points in four functionals, with PBE0's charges and bond orders, in the DFT code, 6 runs (4 to 14 atoms): 8 to 238 s each on 4 vCPUs (AMD EPYC).", "PBE0 single points without and with spin–orbit coupling, in the DFT code, 7 runs (4 to 14 atoms): 3 to 40 s each on 4 vCPUs (AMD EPYC).", "CCSD(T) in a triple-zeta basis, and MP2 in a quadruple-zeta one, in the DFT code, 3 runs (4 to 8 atoms): 4 to 8 s each on 4 vCPUs (AMD EPYC).", "CCSD(T) in a triple-zeta basis, and MP2 in a quadruple-zeta one, in the DFT code, 4 runs (9 to 15 atoms): 34 to 536 s each on 16 vCPUs (AMD EPYC).", "CCSD(T) in a triple-zeta basis, and MP2 in a quadruple-zeta one, in the DFT code (10 atoms): 84 s on 8 vCPUs (AMD EPYC).", "search for a saddle point, with the learned potential OrbMol-v2, 5 runs (23 atoms): 347 to 889 s each on 4 vCPUs (AMD EPYC).", "PBE0-D3(BJ) saddle search and vibrations, in the DFT code, 2 runs (23 atoms): 317 to 337 s each on 8 vCPUs (AMD EPYC).", "CCSD(T) in a triple-zeta basis, and MP2 in a quadruple-zeta one, in the DFT code (18 atoms): 417 s on 32 vCPUs (AMD EPYC).", "single points in four functionals in plane waves, in the DFT code, in which at least one calculation stopped for want of memory (18 atoms): 124 s on 8 vCPUs (AMD EPYC).", "single points in four functionals in plane waves, in the DFT code (18 atoms): 152 s on 16 vCPUs (AMD EPYC)."]}